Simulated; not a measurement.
{"formula": "Ca3Ag3Zn2", "space_group": "Cmcm", "property": "relaxed structure and formation energy", "method": {"name": "r²SCAN", "program": "dft", "known_error": "On alloys and other crystals with few anions or none in our tests, it missed measured formation enthalpies by 0.05 eV per atom and volumes by 1.5% on average. Its competing phases and elements may have used any of our builds. Put on one zero, their energies agreed within 0.13 meV per atom in nine of ten, but about one magnetic run in fifty ended in another state."}, "notes": ["A learned potential took the relaxation's first steps, and DFT finished it. No distortion of lower symmetry was looked for, except any that an order of spins or orbitals brings, so the crystal may be unstable against one.", "The hull is built from a list of measured and predicted phases of these elements, in the same method. Most of those were relaxed by a learned potential and then loosely by DFT, which in a few left the potential's cell as it was.", "In our tests the cohesive energies of 22 transition metals missed by 0.4 eV per atom on average, and a compound carries its elements' errors in proportion.", "The states at the Fermi level are averaged over about 0.1 eV.", "A label such as Ca1 counts that element's sites, in the structure's order.", "The formation energy is relative to fcc Ca, fcc Ag and hcp Zn.", "Our list of phases has no other structure of this formula, so none was compared."], "structure": {"cell": {"a": 4.483, "b": 10.876, "c": 15.262}, "sites": [["Ca", "4c", 0, 0.1265, 0.25], ["Ca", "8f", 0, 0.4135, 0.106], ["Ag", "4c", 0, 0.8316, 0.25], ["Ag", "8f", 0, 0.1194, 0.0389], ["Zn", "8f", 0, 0.2902, 0.5989]], "relaxed_in": "r²SCAN", "before_relaxation": {"source": "a calculated one from the Alexandria database", "space_group": "Cmcm", "cell": {"a": 4.601, "b": 10.897, "c": 15.22}, "sites": [["Ca", "4c", 0, 0.1304, 0.25], ["Ca", "8f", 0, 0.4136, 0.1054], ["Ag", "4c", 0, 0.8373, 0.25], ["Ag", "8f", 0, 0.1185, 0.0407], ["Zn", "8f", 0, 0.2896, 0.5981]]}}, "values": {"formation_energy_eV_per_atom": -0.3, "energy_above_hull_meV_per_atom": 3, "cohesive_energy_eV_per_atom": 2.52, "band_gap_eV": 0.0, "states_at_fermi_level_per_eV_per_atom": 0.47, "unenhanced_sommerfeld_coefficient_mJ_per_K2_per_mol_of_atoms": 1.11, "density_g_per_cm3": 5.13, "volume_Å3_per_atom": 23.25, "magnetic_order": "none", "dimensions_of_bonding": 3, "is_polar": false, "nearest_neighbours_Å": {"Ag–Zn": 2.61, "Ca–Zn": 3.15, "Ca–Ag": 3.16}, "neighbours": {"Ca1": "5 Ag (2 at 3.16, 1 at 3.21 and 2 at 3.22 Å), 4 Zn at 3.34 Å and 6 Ca (2 at 3.82 and 4 at 3.90 Å)", "Ca2": "4 Zn (2 at 3.15, 1 at 3.22 and 1 at 3.40 Å), 7 Ag at 3.17 to 3.36 Å and 4 Ca (1 at 3.74, 1 at 3.82 and 2 at 3.90 Å)", "Ag1": "2 Zn at 2.66 Å (120° apart) and 7 Ca (2 at 3.16, 1 at 3.21 and 4 at 3.26 Å)", "Ag2": "3 Zn (2 at 2.61 and 1 at 2.81 Å), 1 Ag at 2.85 Å and 6 Ca at 3.17 to 3.36 Å", "Zn": "4 Ag (2 at 2.61, 1 at 2.66 and 1 at 2.81 Å) and 6 Ca at 3.15 to 3.40 Å"}, "shortest_distances_of_other_pairs_Å": {"Zn–Zn": 3.86}, "lowest_mixture_of_other_formulas": [{"formula": "Ca2Ag3Zn", "space_group": "Cm", "share_of_atoms": 0.5, "formation_energy_eV_per_atom": -0.294, "structure_is_from": "OQMD"}, {"formula": "CaAg", "space_group": "Cmcm", "share_of_atoms": 0.25, "formation_energy_eV_per_atom": -0.306, "structure_is_from": "the Materials Project"}, {"formula": "CaZn2", "space_group": "Imma", "share_of_atoms": 0.25, "formation_energy_eV_per_atom": -0.318, "structure_is_from": "the Materials Project"}], "energy_above_that_mixture_meV_per_atom": 3}, "notes_on_the_results": {"notes": ["The relaxed crystal is itself among the listed phases, one from Alexandria.", "No lower state came from starting with parallel or opposed spins."]}, "run_times": {"relaxation_and_ground_state": ["The learned potential PET-MAD, first guess at the structure, which DFT may not use (16 atoms): 10 s on 4 vCPUs (Intel Xeon).", "r²SCAN single point, 2 runs (16 atoms): 14 s (96 k-points, light settings) and 31 s (30 k-points, spin-polarised) on 4 vCPUs (AMD EPYC).", "r²SCAN single point, 9 runs: from 9 s (16 atoms, 96 k-points, spin-polarised, light settings) to 68 s (32 atoms, 48 k-points, spin-polarised, light settings) on 16 vCPUs, summing to 3.7 min.", "r²SCAN relaxation, 2 runs (16 atoms): 17 s (120 k-points, 4 steps) and 39 s (288 k-points, 6 steps) on 16 vCPUs (AMD EPYC).", "r²SCAN single point with band energies (16 atoms, 180 k-points, bands at 150 k-points): 52 s on 16 vCPUs (AMD EPYC).", "Together these used 91 vCPU-minutes."]}}